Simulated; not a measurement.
{"material": "amorphous Zr₀.₈Si₀.₂O₁.₇₁N₀.₁₉ on 4H-SiC", "family": "amorphous insulators on GaN and silicon carbide", "design": {"channel": "4H-SiC", "host": "Zr", "guest": "Si", "share": 0.2, "nitrogen": 0.1}, "what": "one cell of amorphous Zr₀.₈Si₀.₂O₁.₇₁N₀.₁₉", "formula": "Zr28N6O61Si7", "method": "Quenched from the melt with the learned potential PET-MAD, which also gave the vibrations, and relaxed with its cell in r²SCAN (our DFT code). The gap with vibrations is from one snapshot, so its difference from the gap at rest is noisy. A gap is at Γ. It passes over one filled level for every 20 anions, and up to as many empty ones that are spread over fewer than ten atoms. The optical permittivity is from r²SCAN in VASP.", "check_against_measurements": {"summary": "Barriers for holes were compared with 18 photoemission values from three groups, mostly of simple oxides on GaN. A change of insulator within one group's values was 0.63 eV off, against 1.03 eV for predicting no change, but among the metal oxides alone it was hardly better than predicting no change. Barriers for electrons failed the same check (1.6 eV off, no better than no change), and oxynitrides, the interface's own dipole and the other properties are unchecked.", "properties": {"barrier for holes": {"bar": "missed, with an error in a change of 0.63 eV, where 0.5 was allowed and predicting no change gives 1.03", "least_change_taken_as_resolved": "0.65 eV"}}, "failed": {"barrier for electrons": "an error in a change of 1.63 eV, against a bar of 0.50 and 1.60 for predicting no change"}}, "known_limit": "Against 12 measured cases on GaN and SiC, ten of this method's conduction edges were within about 0.8 eV, as often high as low. MgO's was about 3 eV too low, and that of an oxide of Al and Ti 1.5 eV too high. So a change in the barrier for electrons between insulators was no better than predicting none.", "caveats": ["By our own rule, a cell is partly crystallised if its cations' strongest Bragg peak is over half a perfect crystal's. Glassy ones have 0.15 to 0.4 of it, and some lie between.", "The hybrid's gaps of these glasses can miss those of real films by about 2 eV either way. Silica's is 9.9 eV against a measured 8.9 (Afanas'ev and Stesmans, 2000), and MgO's barriers on GaN are 2.3 eV for holes and 0.1 for electrons, against a measured 1.2 and 2.8 (Supardan and colleagues, 2019)."], "quench_ps": 13.8, "partly_crystallised": false, "density_g_cm3": 4.789, "optical_permittivity_zz": 4.435, "gap_ev": {"r2scan": 3.935, "hse06": 4.895, "dielectric_dependent_pbe0": 5.442, "dielectric_dependent_pbe0_with_vibrations": 5.266}, "cations": {"Si": {"anions_around": 4.0, "median_bond_angstrom": 1.631}, "Zr": {"anions_around": 6.786, "median_bond_angstrom": 2.153}}, "largest_force_left_ev_angstrom": 0.424, "structure_from_learned_potential": {"lattice_angstrom": [[11.063, 0.0, 0.0], [0.0, 11.063, 0.0], [0.0, 0.0, 11.063]], "sites_fractional": [["O", 0.0643, 0.2283, 0.3173], ["O", 0.3282, 0.4525, 0.7267], ["O", 0.3776, 0.8863, 0.4173], ["O", 0.3883, 0.9645, 0.2024], ["Zr", 0.3186, 0.2814, 0.6088], ["Zr", 0.5432, 0.831, 0.5005], ["N", 0.7655, 0.9998, 0.2845], ["Zr", 0.0756, 0.8762, 0.574], ["O", 0.9848, 0.1738, 0.7789], ["O", 0.7394, 0.3445, 0.8368], ["Zr", 0.7814, 0.035, 0.1051], ["O", 0.3194, 0.2489, 0.4282], ["Zr", 0.28, 0.5418, 0.1526], ["O", 0.3354, 0.7489, 0.8716], ["O", 0.9415, 0.1109, 0.1513], ["Zr", 0.4954, 0.284, 0.2015], ["Zr", 0.8761, 0.164, 0.5856], ["Zr", 0.4246, 0.0518, 0.7538], ["O", 0.6117, 0.9958, 0.4845], ["Zr", 0.0226, 0.6622, 0.3371], ["O", 0.6106, 0.3828, 0.3296], ["Zr", 0.6231, 0.2199, 0.9389], ["O", 0.2199, 0.245, 0.7876], ["Si", 0.5187, 0.7045, 0.2504], ["O", 0.4641, 0.895, 0.6755], ["O", 0.3808, 0.708, 0.2005], ["O", 0.0445, 0.7491, 0.888], ["O", 0.5091, 0.6619, 0.3947], ["N", 0.3646, 0.5038, 0.9966], ["N", 0.9901, 0.0323, 0.5114], ["Zr", 0.2501, 0.838, 0.2652], ["N", 0.8872, 0.3918, 0.0529], ["O", 0.1556, 0.6797, 0.2076], ["Si", 0.7267, 0.739, 0.9743], ["N", 0.3773, 0.4329, 0.2664], ["O", 0.7077, 0.2793, 0.6123], ["O", 0.3504, 0.0957, 0.5827], ["O", 0.1703, 0.9073, 0.7169], ["O", 0.9608, 0.8535, 0.298], ["N", 0.7583, 0.5897, 0.9925], ["Zr", 0.9997, 0.0402, 0.3257], ["Zr", 0.3092, 0.0626, 0.082], ["Zr", 0.3654, 0.0714, 0.3803], ["Si", 0.2947, 0.5609, 0.6288], ["O", 0.1056, 0.2418, 0.9868], ["O", 0.9166, 0.3412, 0.5453], ["O", 0.196, 0.9127, 0.0797], ["Zr", 0.4753, 0.4833, 0.4181], ["O", 0.5959, 0.608, 0.1728], ["Zr", 0.7767, 0.8064, 0.2817], ["Zr", 0.861, 0.4652, 0.8844], ["O", 0.0826, 0.504, 0.4072], ["O", 0.879, 0.551, 0.7147], ["O", 0.5728, 0.0713, 0.8574], ["O", 0.4265, 0.2238, 0.0144], ["O", 0.0323, 0.3996, 0.8088], ["O", 0.449, 0.2411, 0.7468], ["O", 0.5318, 0.3811, 0.88], ["Zr", 0.7695, 0.4833, 0.1645], ["Si", 0.6705, 0.0761, 0.377], ["O", 0.1487, 0.3415, 0.5638], ["O", 0.8572, 0.386, 0.2936], ["O", 0.306, 0.4981, 0.4936], ["Si", 0.9355, 0.8178, 0.8227], ["O", 0.144, 0.7827, 0.4271], ["O", 0.7706, 0.1759, 0.4265], ["O", 0.614, 0.3873, 0.0875], ["O", 0.4858, 0.3675, 0.5581], ["Si", 0.8812, 0.0781, 0.8299], ["Zr", 0.7838, 0.6689, 0.6067], ["O", 0.1842, 0.0081, 0.321], ["O", 0.7649, 0.8429, 0.0772], ["O", 0.3162, 0.0137, 0.8979], ["O", 0.6328, 0.7593, 0.6496], ["O", 0.1426, 0.4173, 0.1823], ["O", 0.8031, 0.131, 0.9398], ["Zr", 0.491, 0.7351, 0.7724], ["O", 0.5801, 0.742, 0.9485], ["O", 0.9507, 0.9574, 0.8755], ["Zr", 0.3522, 0.3512, 0.89], ["O", 0.9335, 0.808, 0.6745], ["Zr", 0.1873, 0.3591, 0.365], ["O", 0.8571, 0.6376, 0.246], ["O", 0.3319, 0.1862, 0.2174], ["O", 0.9316, 0.633, 0.5016], ["O", 0.5438, 0.1437, 0.3288], ["O", 0.5879, 0.8296, 0.2699], ["Zr", 0.0066, 0.2932, 0.1437], ["Zr", 0.5553, 0.539, 0.9801], ["Zr", 0.0259, 0.4867, 0.5981], ["Zr", 0.7578, 0.3699, 0.4485], ["O", 0.4001, 0.661, 0.6297], ["Si", 0.0853, 0.2668, 0.8424], ["O", 0.8032, 0.0574, 0.7109], ["O", 0.6418, 0.15, 0.1091], ["O", 0.6828, 0.5132, 0.5478], ["O", 0.7329, 0.77, 0.4514], ["O", 0.7971, 0.7792, 0.8507], ["Zr", 0.2012, 0.8535, 0.8934], ["O", 0.1579, 0.6047, 0.6492], ["Zr", 0.6002, 0.3947, 0.6981], ["O", 0.5808, 0.5691, 0.7886]]}, "structure_after_r2scan": {"lattice_angstrom": [[10.773, -0.204, 0.154], [-0.204, 10.995, -0.375], [0.154, -0.375, 11.173]], "sites_fractional": [["O", 0.0787, 0.2235, 0.3031], ["O", 0.309, 0.4423, 0.7429], ["O", 0.3963, 0.9018, 0.4392], ["O", 0.3864, 0.9505, 0.2119], ["Zr", 0.3181, 0.2717, 0.6153], ["Zr", 0.5522, 0.8565, 0.505], ["N", 0.7788, 0.9982, 0.2702], ["Zr", 0.1331, 0.9457, 0.5423], ["O", 0.9619, 0.1759, 0.7891], ["O", 0.7332, 0.3358, 0.8285], ["Zr", 0.7681, 0.04, 0.096], ["O", 0.3482, 0.2504, 0.4315], ["Zr", 0.2889, 0.5416, 0.1721], ["O", 0.3531, 0.8323, 0.8651], ["O", 0.9324, 0.1254, 0.1302], ["Zr", 0.502, 0.2891, 0.2081], ["Zr", 0.8388, 0.1488, 0.5794], ["Zr", 0.3579, 0.0255, 0.7569], ["O", 0.6649, 0.0123, 0.4907], ["Zr", 0.0181, 0.6472, 0.358], ["O", 0.6312, 0.3871, 0.3255], ["Zr", 0.5904, 0.2175, 0.9309], ["O", 0.2002, 0.2327, 0.768], ["Si", 0.5223, 0.7014, 0.2739], ["O", 0.4857, 0.9151, 0.6767], ["O", 0.3799, 0.7131, 0.2316], ["O", 0.0288, 0.7488, 0.8776], ["O", 0.5146, 0.6619, 0.4145], ["N", 0.3561, 0.5072, 0.0044], ["N", 0.9826, 0.0395, 0.5046], ["Zr", 0.2248, 0.8407, 0.2485], ["N", 0.8862, 0.392, 0.0394], ["O", 0.1457, 0.6655, 0.2173], ["Si", 0.7256, 0.7363, 0.9728], ["N", 0.3872, 0.4342, 0.282], ["O", 0.7008, 0.2798, 0.5827], ["O", 0.2972, 0.0787, 0.5777], ["O", 0.1826, 0.9278, 0.7214], ["O", 0.99, 0.8769, 0.2566], ["N", 0.7554, 0.5896, 0.9924], ["Zr", 0.9837, 0.0599, 0.3188], ["Zr", 0.3693, 0.0467, 0.0596], ["Zr", 0.3703, 0.0695, 0.3699], ["Si", 0.2924, 0.5556, 0.6551], ["O", 0.1173, 0.2902, 0.971], ["O", 0.9239, 0.3148, 0.5497], ["O", 0.2024, 0.8939, 0.0818], ["Zr", 0.4939, 0.4801, 0.4443], ["O", 0.5902, 0.6063, 0.179], ["Zr", 0.8101, 0.8075, 0.266], ["Zr", 0.8598, 0.4652, 0.8805], ["O", 0.1087, 0.5065, 0.4165], ["O", 0.8494, 0.5375, 0.7074], ["O", 0.4993, 0.0434, 0.9174], ["O", 0.4147, 0.2404, 0.0207], ["O", 0.0255, 0.4017, 0.7894], ["O", 0.4252, 0.2016, 0.765], ["O", 0.5163, 0.3799, 0.8648], ["Zr", 0.7691, 0.4821, 0.1582], ["Si", 0.6888, 0.081, 0.3673], ["O", 0.1576, 0.3324, 0.5535], ["O", 0.8786, 0.3882, 0.2733], ["O", 0.3222, 0.5023, 0.5167], ["Si", 0.9265, 0.8144, 0.8056], ["O", 0.1254, 0.7876, 0.4347], ["O", 0.8025, 0.1845, 0.3943], ["O", 0.6102, 0.3814, 0.0737], ["O", 0.4854, 0.3711, 0.5927], ["Si", 0.861, 0.0705, 0.8239], ["Zr", 0.7995, 0.6731, 0.5923], ["O", 0.1848, 0.0043, 0.3551], ["O", 0.7727, 0.8436, 0.0722], ["O", 0.2491, 0.0481, 0.9219], ["O", 0.6384, 0.7543, 0.6258], ["O", 0.1547, 0.4119, 0.1931], ["O", 0.7658, 0.117, 0.9285], ["Zr", 0.5112, 0.7578, 0.7789], ["O", 0.5737, 0.7432, 0.9616], ["O", 0.9402, 0.9575, 0.8642], ["Zr", 0.3261, 0.3422, 0.8974], ["O", 0.9357, 0.7966, 0.662], ["Zr", 0.2075, 0.3548, 0.3672], ["O", 0.8739, 0.633, 0.2278], ["O", 0.3492, 0.1699, 0.2129], ["O", 0.9014, 0.5443, 0.4838], ["O", 0.5579, 0.1389, 0.3363], ["O", 0.6127, 0.8215, 0.3026], ["Zr", 0.0056, 0.3049, 0.1414], ["Zr", 0.5461, 0.5379, 0.9768], ["Zr", 0.0284, 0.4658, 0.601], ["Zr", 0.7881, 0.3807, 0.4415], ["O", 0.3904, 0.6669, 0.6778], ["Si", 0.0725, 0.2735, 0.8325], ["O", 0.781, 0.0399, 0.7083], ["O", 0.6176, 0.1461, 0.1071], ["O", 0.6699, 0.5129, 0.5375], ["O", 0.8381, 0.7554, 0.434], ["O", 0.7827, 0.7728, 0.8409], ["Zr", 0.179, 0.8675, 0.9019], ["O", 0.1505, 0.5942, 0.6661], ["Zr", 0.6277, 0.4157, 0.6982], ["O", 0.5812, 0.5808, 0.7927]]}, "run_times": ["r²SCAN and HSE06 on the channel's crystal in our DFT code (8 atoms): 8 s on 16 vCPUs (Intel Xeon).", "melt, quench and vibrations of the glass with PET-MAD, 6 runs (102 atoms): 1,343 to 1,429 s each on 4 vCPUs (AMD EPYC).", "r²SCAN relaxation of the glass in our DFT code, 6 runs (102 atoms): 193 to 798 s each on 16 vCPUs (AMD EPYC, Intel Xeon).", "levels of the glass in our DFT code, once with HSE06 and twice with dielectric-dependent PBE0, 6 runs (102 atoms): 221 to 523 s each on 16 vCPUs (AMD EPYC, Intel Xeon).", "melt and quench of the insulator on the channel with PET-MAD, 10 runs (281 atoms): 931 to 1,054 s each on 16 vCPUs (AMD EPYC, Intel Xeon).", "r²SCAN relaxation of the stack in our DFT code, 10 runs (377 atoms): 190 to 599 s each on 16 vCPUs (Intel Xeon)."]}